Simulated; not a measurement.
{"formula": "TiAs", "space_group": "P6_3/mmc", "property": "plasma frequency and Fermi velocity", "method": {"name": "r²SCAN", "program": "The DFT code and BoltzTraP2 26.3.1", "known_error": "In our tests on 28 metals, its plasma frequencies missed the measured ones by 13% in the median and were mostly too high, most of all in the magnets Fe and FeSn, at 1.7 and 2.6 times the measured."}, "notes": ["BoltzTraP2 interpolated the bands from 148 irreducible k-points. The sums over the Fermi surface are at 300 K, without spin–orbit coupling. The plasma frequency is Drude's, unscreened. All electrons are taken to have one mean free path λ, which isn't calculated. Correlations that make electrons heavier are left out."], "values": {"plasma_frequency_eV": 2.51, "rms_fermi_velocity_1e5_m_per_s": 2.97, "resistivity_times_mean_free_path_1e-16_ohm_m2": 24.9, "lowest_plasma_frequency_eV": 2.09, "highest_plasma_frequency_eV": 2.7, "resistivity_times_mean_free_path_along_best_axis_1e-16_ohm_m2": 22.9, "resistivity_times_mean_free_path_along_worst_axis_1e-16_ohm_m2": 30.1}, "structure": {"cell": {"a": 3.642, "c": 12.029}, "sites": [["Ti", "4f", "1/3", "2/3", 0.6175], ["As", "2a", 0, 0, 0], ["As", "2c", "1/3", "2/3", 0.25]], "relaxed_in": "r²SCAN", "starting_structure": "a calculated one from the Materials Project"}, "ground_state": {"method": "r²SCAN", "program": "dft", "energy_above_hull_meV_per_atom": 0, "magnetic_order": "none"}, "notes_on_the_results": {"notes": ["The plasma frequency is 2.70 eV in the ab plane and 2.09 along c, with a root mean square of 2.51.", "The resistivity times λ is 22.9 × 10⁻¹⁶ Ω m² in the ab plane and 30.1 along c, with a harmonic mean of 24.9."]}, "run_times": {"this_property": ["r²SCAN single point with band energies, 2 runs (8 atoms, 484 k-points): 7 s (bands at 63 k-points) and 10 s (bands at 148 k-points) on 4 vCPUs (AMD EPYC).", "r²SCAN single point with band energies (8 atoms, 484 k-points, bands at 320 k-points): 11 s on 16 vCPUs (Intel Xeon).", "BoltzTraP2, band interpolation and Boltzmann transport, 2 runs (8 atoms, 9 bands): 3 s (63 irreducible k-points) and 3 s (148 irreducible k-points) on 4 vCPUs (AMD EPYC).", "Together these used 4.5 vCPU-minutes."]}}